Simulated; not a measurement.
{"formula": "Ba2Fe6O11", "space_group": "Pnnm", "property": "electric field gradients and quadrupole couplings", "method": {"name": "r²SCAN+U (U = 2.5 eV on Fe)", "program": "dft", "known_error": "In our tests on 74 crystals, none a known magnet or with a U, 83 quadrupole couplings lay typically 10% from the measured ones, but small ones can be far off, and in four salts with nearly degenerate d orbitals Fe's Mössbauer splittings were mostly 1.6 to 3 times too large."}, "notes": ["The gradients are for atoms at rest. Vzz is the tensor's principal value of largest size. A coupling is the size of eQVzz/h, for the isotope's tabulated quadrupole moment Q (Stone, IAEA, INDC(NDS)-0833, 2021). A site's number counts its element's sites in the structure's order.", "The remaining notes are on the crystal's structure and ground state.", "In our tests on oxides, the gap in r²SCAN with a U missed measured ones by 0.5 eV on average, and was about as often too wide as too narrow.", "r²SCAN+U can choose the wrong magnetic order, or give one to a crystal that really has none."], "caution": "Some of these results are doubtful; see the notes after them.", "values": {"sites": {"Ba1": {"Vzz_1e21_V_per_m2": 6.46, "asymmetry": 0.75, "isotope": "137Ba", "quadrupole_coupling_size_MHz": 36.9, "highest_NQR_line_MHz": 20.1}, "Ba2": {"Vzz_1e21_V_per_m2": -12.6, "asymmetry": 0.31, "isotope": "137Ba", "quadrupole_coupling_size_MHz": 71.7, "highest_NQR_line_MHz": 36.4}, "Fe1": {"Vzz_1e21_V_per_m2": 4.64, "asymmetry": 0.08}, "Fe2": {"Vzz_1e21_V_per_m2": -3.34, "asymmetry": 0.01}, "Fe3": {"Vzz_1e21_V_per_m2": 1.78, "asymmetry": 0.47}, "Fe4": {"Vzz_1e21_V_per_m2": -3.33, "asymmetry": 0.82}, "Fe5": {"Vzz_1e21_V_per_m2": -2.19, "asymmetry": 0.55}, "O1": {"Vzz_1e21_V_per_m2": 4.73, "asymmetry": 0.19, "Vzz_axis": "along c (towards a neighbouring Fe)", "isotope": "17O", "quadrupole_coupling_size_MHz": 2.93, "highest_NQR_line_MHz": 0.873}, "O2": {"Vzz_1e21_V_per_m2": -4.62, "asymmetry": 0.11, "Vzz_axis": "at 86° to its shortest bond (to Fe)", "isotope": "17O", "quadrupole_coupling_size_MHz": 2.86, "highest_NQR_line_MHz": 0.855}, "O3": {"Vzz_1e21_V_per_m2": -1.76, "asymmetry": 0.73, "Vzz_axis": "at 51° to its shortest bond (to Fe)", "isotope": "17O", "quadrupole_coupling_size_MHz": 1.09, "highest_NQR_line_MHz": 0.301}, "O4": {"Vzz_1e21_V_per_m2": 3.81, "asymmetry": 0.21, "isotope": "17O", "quadrupole_coupling_size_MHz": 2.36, "highest_NQR_line_MHz": 0.701}, "O5": {"Vzz_1e21_V_per_m2": 3.31, "asymmetry": 0.85, "Vzz_axis": "at 30° to its shortest bond (to Fe)", "isotope": "17O", "quadrupole_coupling_size_MHz": 2.05, "highest_NQR_line_MHz": 0.556}, "O6": {"Vzz_1e21_V_per_m2": -3.43, "asymmetry": 0.86, "Vzz_axis": "at 69° to its shortest bond (to Fe)", "isotope": "17O", "quadrupole_coupling_size_MHz": 2.12, "highest_NQR_line_MHz": 0.574}, "O7": {"Vzz_1e21_V_per_m2": -3.41, "asymmetry": 0.69, "isotope": "17O", "quadrupole_coupling_size_MHz": 2.11, "highest_NQR_line_MHz": 0.589}}}, "structure": {"cell": {"a": 5.193, "b": 23.08, "c": 8.928}, "sites": [["Ba", "4g", 0.0318, 0.1541, 0], ["Ba", "4g", 0.3891, 0.6402, 0], ["Fe", "2a", 0, 0, 0], ["Fe", "2c", 0, 0.5, 0], ["Fe", "4e", 0, 0, 0.3317], ["Fe", "8h", 0.0082, 0.4265, 0.3222], ["Fe", "8h", 0.1145, 0.2858, 0.2062], ["O", "4g", 0.0621, 0.2962, 0], ["O", "4g", 0.3232, 0.0546, 0], ["O", "4g", 0.33, 0.455, 0], ["O", "8h", 0.0115, 0.6537, 0.3202], ["O", "8h", 0.0291, 0.7856, 0.2621], ["O", "8h", 0.1457, 0.9496, 0.1632], ["O", "8h", 0.1797, 0.5487, 0.1579]], "relaxed_in": "r²SCAN+U (U = 2.5 eV on Fe)", "starting_structure": "a calculated one from the Materials Project"}, "ground_state": {"method": "r²SCAN+U", "program": "dft", "energy_above_hull_meV_per_atom": 10, "magnetic_order": "antiferromagnetic"}, "notes_on_the_results": {"notes": ["By Löwdin's projections, O1's p orbital along the axis of Vzz holds 1.65 electrons, and the two across it 1.75 each on average; O2's p orbital along the axis of Vzz holds 1.78 electrons, and the two across it 1.70 each on average; O4's p orbital along the axis of Vzz holds 1.65 electrons, and the two across it 1.74 each on average. These counts move charge from anions to cations, so they compare only between sites with like neighbours, and to about 0.03 electron. In our tests an imbalance of under 0.2 electron followed the gradient poorly.", "The gradients are those of the magnetic state, whose order, uneven filling of the orbitals or slight distortion can give a site a gradient or an asymmetry that the structure's symmetry forbids. Where it makes a site's atoms differ, the largest is given. Vzz runs from −3.43 to −3.12 at O6, from ±2.99 to 3.41 at O7, from +1.41 to +1.78 at Fe3, from −3.33 to −3.09 at Fe4 and from −2.19 to −1.99 at Fe5. An NQR line leaves out the hyperfine field of that order, which would split it.", "Where the asymmetry is near 1, Vzz's sign and axis say little.", "The remaining notes are on the crystal's structure and ground state.", "A non-collinear magnetic order, of which none was calculated, is likely to be lower.", "In its magnetic order, a distortion shifts atoms by up to 0.03 Å, which is averaged out in the structure that is given."]}, "run_times": {"this_property": ["r²SCAN+U single point with electric field gradients (76 atoms, 48 k-points, spin-polarised): 16 min on 16 vCPUs (AMD EPYC).", "r²SCAN+U single point (76 atoms, 48 k-points, spin-polarised): 17 min on 16 vCPUs (AMD EPYC).", "Together these used 8.7 vCPU-hours."]}}